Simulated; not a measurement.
{"formula": "AlSb", "space_group": "P6_3mc", "property": "shifts of the vibrations at Γ with pressure", "method": {"name": "harmonic modes at Γ, from force constants by displacements in r²SCAN+rVV10, in cells with 2% less and more volume, with the shape and atoms relaxed", "program": "The DFT code, with our own scripts for the modes and their slopes", "known_error": "In our tests on 14 insulators without moments, half of 62 measured slopes, all under 10 cm⁻¹ per GPa, were met within 0.4, and nine in ten within 1.1."}, "notes": ["A Grüneisen parameter is −d ln ν/d ln V, and a slope is that times the frequency over the bulk modulus, both at zero pressure and 0 K.", "Under 50 cm⁻¹ neither a Grüneisen parameter nor a slope counts as a value, since a small error in the forces can change them much.", "In our tests, two codes' Grüneisen parameters differed by up to 0.15 for lines above 170 cm⁻¹, and mostly by up to 0.4 for those from 90 to 150, and none under 90 was compared. For a line near 90 cm⁻¹ that pressure softens fast, they were −5.9 and −4.4.", "Polar modes are taken at their transverse frequencies.", "The values leave out spin–orbit coupling.", "The remaining notes are on the crystal's structure and ground state.", "The gap in r²SCAN+rVV10 is typically 20 to 30% too narrow, by our tests.", "With spin–orbit coupling a gap in r²SCAN+rVV10 is usually too narrow, so it needn't be nearer the real one than the gap without."], "values": {"highest_mode_slope_cm-1_per_GPa": 6.7, "highest_mode_gruneisen_parameter": 1.17, "least_gruneisen_parameter_of_modes_from_50_cm-1": 0.9, "modes": [{"frequency_cm-1": 49, "symmetry": "E2", "allowed_in": "Raman", "gruneisen_parameter": null, "slope_cm-1_per_GPa": null, "kinetic_energy_and_motion": "Sb 83%, Al 17%"}, {"frequency_cm-1": 154, "symmetry": "B1", "allowed_in": "neither Raman nor infrared", "gruneisen_parameter": 0.9, "slope_cm-1_per_GPa": 2.4, "kinetic_energy_and_motion": "Sb 99%"}, {"frequency_cm-1": 306, "symmetry": "E2", "allowed_in": "Raman", "gruneisen_parameter": 1.33, "slope_cm-1_per_GPa": 7.1, "kinetic_energy_and_motion": "Al 83%, Sb 17%; stretches Al–Sb"}, {"frequency_cm-1": 316, "symmetry": "A1", "allowed_in": "Raman and infrared", "gruneisen_parameter": 1.18, "slope_cm-1_per_GPa": 6.5, "kinetic_energy_and_motion": "Al 82%, Sb 18%; stretches Al–Sb"}, {"frequency_cm-1": 316, "symmetry": "E1", "allowed_in": "Raman and infrared", "gruneisen_parameter": 1.11, "slope_cm-1_per_GPa": 6.1, "kinetic_energy_and_motion": "Al 82%, Sb 18%; stretches Al–Sb"}, {"frequency_cm-1": 328, "symmetry": "B1", "allowed_in": "neither Raman nor infrared", "gruneisen_parameter": 1.17, "slope_cm-1_per_GPa": 6.7, "kinetic_energy_and_motion": "Al 99%; stretches Al–Sb"}], "bulk_modulus_GPa": 57, "percent_change_of_axes_for_1_percent_of_volume": {"a": 0.34, "c": 0.32}}, "measured": ["Measured on AlSb (F-43m): bulk modulus 58.2 GPa.", "Measured on AlSb (F-43m): bulk modulus 58.1 GPa.", "Measured on AlSb (zincblende, F-43m): bulk modulus 58 GPa."], "structure": {"cell": {"a": 4.339, "c": 7.156}, "sites": [["Al", "2b", "1/3", "2/3", 0], ["Sb", "2b", "1/3", "2/3", 0.3736]], "relaxed_in": "r²SCAN+rVV10", "starting_structure": "a calculated one from the Materials Project"}, "ground_state": {"method": "r²SCAN+rVV10", "program": "dft", "energy_above_hull_meV_per_atom": 7, "magnetic_order": "none"}, "notes_on_the_results": {"notes": ["A separate calculation of its harmonic spectrum, by frozen waves, found no imaginary mode at its own wavevectors.", "The remaining notes are on the crystal's structure and ground state.", "The crystal lies 7 meV per atom above another structure of this formula, a measured one (COD 9008832) in space group F-43m."]}, "run_times": {"this_property": ["r²SCAN+rVV10 relaxation in a fixed cell, 5 runs (4 atoms, 486 k-points): from 8 s (1 step) to 14 s (3 steps) on 4 vCPUs (AMD EPYC), summing to 54 s.", "r²SCAN+rVV10 finite-difference Γ-point phonons with their ground state, 4 runs (4 atoms): from 15 s (245 k-points) to 25 s (1,008 k-points) on 16 vCPUs, summing to 80 s.", "Together these used 25 vCPU-minutes."]}}